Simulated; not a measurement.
{"film": "organosilicate glass (SiCOH) with CH₂ as a quarter of its bridges", "guest": "Ca", "charge": "+2", "method": "Plane-wave PAW DFT in our DFT code, at Γ, in fixed periodic cells with one added atom of the guest. Many starts were proposed by a learned potential, and r²SCAN found every structure here, with a cutoff of 330 eV, coarse grids and a held total spin. Energies are single points at those structures, with a free spin and the program's search for lower electronic states, in r²SCAN, r²SCAN+rVV10 and PBEsol at 570 eV, and in HSE06 and DD-PBE0 at 510 eV. (The cutoffs are smooth, and the program's warnings quote their upper ends, 10% higher.) Another method may prefer another site, spin or path than r²SCAN's. DD-PBE0 is PBE0 with 1/ε∞ of exact exchange, here 0.44. A full shell with a wide gap was tested for a magnetic state only in r²SCAN. There is no spin–orbit coupling, and no thermal or zero-point term. A cell's highest filled and lowest empty Kohn–Sham levels are given where they lie at the guest, shifted for its images, which can put them outside the gap.", "cells": "The film is modelled by 5 periodic cells, with no surface, which were chosen from 12 for a low energy and a wide gap. Each was built from chosen groups, with no dangling bond, by Wooten, Winer and Weaire's bond switching on our own rough springs, at a chosen 1.75 g/cm³, so its chemistry is assumed, and a deposited film has more defects. The learned potential PET-MAD-S 1.6 then relaxed each, with or without a brief anneal, and kept whichever of 50 or more local disturbances lowered it, and r²SCAN+rVV10 relaxed it to zero stress. This record uses 3 of them.", "check_against_measurements": "This film and charge haven't been checked. In the method's main check, which it missed, singly charged ions' barriers in SiO₂ and As₂Se₃ were about a quarter too low. Six looser comparisons were from 56% too low to 31% too high, and four disputed or doubtful measurements were missed by factors of 2 to 9.", "known_errors": "Cells' barriers scatter by a median 21% of their mean. A missed chain leaves a barrier too high, and a missed site too low. Searched twice as hard from another seed, 11 barriers under 2.8 eV moved by a mean of 7% (37% at worst). Higher ones are usually too high: 11 moved by a mean of 12% (39% at worst), mostly downwards. The RPA, at r²SCAN's structures, differed from 113 full shells' barriers by a mean of 4%, and VASP's r²SCAN from 14 barriers by 1%. In cells four times as large, 9 barriers at charge +1 moved by a mean of 1.4%, and 3 other saddles weren't found again. Real films have rarer and deeper traps, and other defects, than a few small cells do.", "film_alone": {"atoms_in_a_cell": {"Si": 32, "C": 16, "O": 48, "H": 32}, "density_g_per_cm3": 1.85, "r²SCAN_permittivity_at_Γ_as_a_median_of_three_cells": {"static": 3.51, "optical": 2.25}, "gap_at_Γ_eV": {"r²SCAN": 5.6, "r²SCAN+rVV10": 5.43, "PBEsol": 5.04, "HSE06": 6.34, "DD-PBE0": 8.67}}, "definitions": "A cell's barrier is the highest top on the lowest chain of hops found that takes the guest from its lowest site to a site at least 10 Å away, and counts from the lowest site. The search, in r²SCAN, pulled the guest from the low sites in many directions, ran elastic bands between some of them, converged the saddles that mattered, and relaxed to both sides of each. The other methods were run only at the first site and r²SCAN's one or two highest tops, so they can miss their own highest. It's that atom's own barrier, with no field and no other defect. The charge is the whole cell's, and the barrier has no correction for its images. The film's strain energy is that of its atoms as they stand, with the guest taken away, over the untouched film. Its lasting change compares the last site with the first, each emptied and relaxed. Two of the film's atoms count as bonded up to 0.33 Å over their covalent radii's sum, unless both are Si, Ge, B or P and they share two or more N, O or C neighbours. A bond is listed as broken or made only if their distance also changes by over 0.5 Å, and a metal's contacts with metals, Si or Ge aren't listed.", "this_charge's_mean_energy_over_the_stablest_at_mid-gap_eV": {"r²SCAN": 0.0, "HSE06": 0.0}, "mean_barrier_eV": {"r²SCAN": 1.54, "r²SCAN+rVV10": 1.55, "PBEsol": 1.49, "HSE06": 1.52, "DD-PBE0": 1.53}, "methods_spread_percent_of_r²SCAN's": 4, "methods_agree_on_the_cells'_order": true, "rates": {"about": "log₁₀ of the rate a second of such a move, from each method's mean barrier, with an assumed prefactor of 10¹³ a second, no field, and the film and the charge unchanged. An error of 0.2 eV is 1.5 powers of ten at 400 °C.", "100 °C": {"r²SCAN": -7.8, "r²SCAN+rVV10": -7.9, "PBEsol": -7.1, "HSE06": -7.5, "DD-PBE0": -7.7, "r²SCAN's_slowest_and_fastest_cells": [-11.6, -4.9]}, "400 °C": {"r²SCAN": 1.5, "r²SCAN+rVV10": 1.4, "PBEsol": 1.8, "HSE06": 1.6, "DD-PBE0": 1.5, "r²SCAN's_slowest_and_fastest_cells": [-0.6, 3.1]}}, "by_cell": {"cell 1": {"search": "165 pulls and 4 bands met 30 sites and 9 converged saddles, in 5,301 force calls, of which the last 3,738 gained little or nothing.", "barrier_eV": {"r²SCAN": 1.82, "r²SCAN+rVV10": 1.86, "PBEsol": 1.85, "HSE06": 1.77, "DD-PBE0": 1.84}, "r²SCAN": {"lowest_site": {"film's_bonds_changed": "none", "neighbours_Å": "O 2.42, O 2.42, O 2.43, O 2.49, O 2.59, O 2.61, O 2.90", "guest's_Bader_charge_e": 1.69, "cell's_moment_μB": 0, "film's_strain_energy_eV": 1.65, "atoms_within_3.6_Å_of_the_guest_xyz": "O -1.34 1.89 -0.70; O 0.61 0.87 2.17; O 1.48 0.43 -1.88; O -1.71 0.11 1.80; O -0.64 -2.26 -1.10; O 1.00 2.40 0.26; O 2.87 -0.33 0.13; Si -0.12 3.02 -0.75; Si 2.67 -0.67 -1.46; O -3.16 0.11 -0.26; Si -0.71 0.46 3.07; O 1.90 -2.10 -1.49; Si 1.35 2.33 1.87; Si -3.01 -0.70 1.15; Si 0.53 -2.57 -2.22; Si -3.00 1.69 -0.73"}, "highest_top": {"distance_from_the_lowest_site_Å": 4.2, "film's_bonds_changed_since_then": "none", "neighbours_Å": "O 2.21, O 2.32, O 2.69", "guest's_Bader_charge_e": 1.76, "cell's_moment_μB": 0, "lowest_empty_level": {"over_the_film's_valence_edge_eV": 1.97, "share_on_the_guest": 0.67}, "film's_strain_energy_eV": 1.26, "atoms_within_3.6_Å_of_the_guest_xyz": "O 2.18 -0.39 0.00; O 0.70 -1.21 1.85; O 1.31 -0.68 -2.26; Si 2.27 -1.35 1.36; Si 2.78 -0.78 -1.52; H 1.98 2.42 -1.22; H -1.99 -2.31 1.73"}, "hops": [{"top_eV": 1.82, "neighbours_at_the_top_Å": "O 2.21, O 2.32, O 2.69", "next_site_eV": 0.55, "neighbours_there_Å": "O 2.33, O 2.36, O 2.36, O 2.43, O 2.77", "guest_moves_Å": 6.2, "film's_largest_move_Å": 2.0, "lesser_sites_passed": 2}, {"top_eV": 1.44, "neighbours_at_the_top_Å": "O 2.21, O 2.28, O 2.38, H 2.44, O 2.90", "next_site_eV": 0.99, "neighbours_there_Å": "O 2.40, O 2.43, O 2.48, O 2.48, O 2.59, O 2.71", "guest_moves_Å": 4.2, "film's_largest_move_Å": 0.7, "lesser_sites_passed": 2}, {"top_eV": 1.66, "neighbours_at_the_top_Å": "O 2.28, O 2.31, O 2.36, H 2.60", "next_site_eV": 0.46, "neighbours_there_Å": "O 2.36, O 2.41, O 2.43, O 2.50, O 2.62", "guest_moves_Å": 3.9, "film's_largest_move_Å": 0.6}], "film's_bonds_changed_at_the_end": "none", "lasting_change_in_the_film_eV": 0.0}}, "cell 2": {"search": "126 pulls and 7 bands met 30 sites and 19 converged saddles, in 5,120 force calls, of which the last 3,759 gained little or nothing.", "barrier_eV": {"r²SCAN": 1.33, "r²SCAN+rVV10": 1.31, "PBEsol": 1.2, "HSE06": 1.32, "DD-PBE0": 1.26}, "r²SCAN": {"lowest_site": {"film's_bonds_changed": "none", "neighbours_Å": "O 2.38, O 2.41, O 2.51, O 2.56, O 2.76, O 2.97", "guest's_Bader_charge_e": 1.72, "cell's_moment_μB": 0, "lowest_empty_level": {"over_the_film's_valence_edge_eV": 2.98, "share_on_the_guest": 0.57}, "film's_strain_energy_eV": 1.44, "atoms_within_3.6_Å_of_the_guest_xyz": "O 1.34 1.16 -1.58; O -1.38 1.51 1.28; O 0.27 -1.01 -2.28; O -2.31 0.73 -0.84; O 2.72 -0.46 -0.15; H 1.03 -2.66 0.00; O 0.92 2.04 1.95; Si 0.63 0.48 -2.96; Si 2.91 0.96 -1.01; Si -2.71 1.78 0.34; Si -0.58 2.50 2.34; C 0.64 -3.37 -0.74; O 2.74 0.35 2.29"}, "highest_top": {"distance_from_the_lowest_site_Å": 7.3, "film's_bonds_changed_since_then": "none", "neighbours_Å": "O 2.25, O 2.33, O 2.35, O 2.39, O 2.49, O 2.55", "guest's_Bader_charge_e": 1.64, "cell's_moment_μB": 0, "lowest_empty_level": {"over_the_film's_valence_edge_eV": 3.13, "share_on_the_guest": 0.45}, "film's_strain_energy_eV": 2.15, "atoms_within_3.6_Å_of_the_guest_xyz": "O -1.08 1.56 1.22; O -0.34 -1.39 -1.84; O 0.97 0.19 2.13; O 1.98 -0.38 -1.29; O -1.70 1.29 -1.27; O 0.99 -2.35 -0.02; Si 1.21 -1.83 -1.54; Si 0.15 1.65 2.39; Si -2.37 1.74 0.17; H -1.69 -2.50 0.62; Si -1.91 -2.02 -1.79; C -2.52 -2.21 -0.03; Si 2.44 1.01 -2.09; O 1.15 1.36 -2.96; H 0.99 3.28 0.86; O 2.58 2.20 -0.99; O -3.46 0.63 0.50"}, "hops": [{"top_eV": 1.13, "neighbours_at_the_top_Å": "O 2.28, O 2.29, H 2.30, H 2.47, O 2.70, O 2.87", "next_site_eV": 0.31, "neighbours_there_Å": "O 2.35, O 2.36, O 2.46, O 2.53, H 2.53, O 2.56, H 2.58, H 2.58", "guest_moves_Å": 6.9, "film's_largest_move_Å": 1.0, "lesser_sites_passed": 2}, {"top_eV": 1.33, "neighbours_at_the_top_Å": "O 2.25, O 2.33, O 2.35, O 2.39, O 2.49, O 2.55", "next_site_eV": 0.6, "neighbours_there_Å": "O 2.26, O 2.31, O 2.42, O 2.48, H 2.50, O 2.56, O 2.60, O 2.66", "guest_moves_Å": 3.7, "film's_largest_move_Å": 0.9}, {"top_eV": 1.05, "top_is": "a site with next to no barrier beside it", "neighbours_at_the_top_Å": "O 2.22, O 2.26, O 2.32, H 2.45, O 2.57", "next_site_eV": 1.05, "neighbours_there_Å": "O 2.22, O 2.26, O 2.32, H 2.45, O 2.57", "guest_moves_Å": 2.0, "film's_largest_move_Å": 0.6}], "film's_bonds_changed_at_the_end": "none", "lasting_change_in_the_film_eV": 0.0}}, "cell 3": {"search": "168 pulls and 13 bands met 23 sites and 10 converged saddles, in 4,689 force calls, of which the last 3,751 gained little or nothing.", "barrier_eV": {"r²SCAN": 1.47, "r²SCAN+rVV10": 1.47, "PBEsol": 1.43, "HSE06": 1.47, "DD-PBE0": 1.48}, "r²SCAN": {"lowest_site": {"film's_bonds_changed": "none", "neighbours_Å": "O 2.38, O 2.39, O 2.40, O 2.46, O 2.57, O 2.95", "guest's_Bader_charge_e": 1.7, "cell's_moment_μB": 0, "lowest_empty_level": {"over_the_film's_valence_edge_eV": 3.22, "share_on_the_guest": 0.35}, "film's_strain_energy_eV": 1.36, "atoms_within_3.6_Å_of_the_guest_xyz": "O 1.18 1.37 -1.54; O 0.46 0.46 2.30; O 0.61 -1.97 -1.23; O -1.90 0.28 1.54; O -1.22 1.98 -1.09; O 2.50 -0.67 1.42; H -0.75 -2.45 1.68; H 1.00 -2.62 1.41; Si -1.06 0.76 2.88; H -2.13 -2.10 -1.11; Si 0.02 2.44 -2.10; C 0.03 -3.12 1.29; Si -0.16 -3.38 -0.56; Si 1.90 -0.15 2.87; Si 2.66 0.90 -2.19; Si 2.04 -2.02 -2.12"}, "highest_top": {"distance_from_the_lowest_site_Å": 8.5, "film's_bonds_changed_since_then": "none", "neighbours_Å": "O 2.35, O 2.38, O 2.42, O 2.54, O 2.99", "guest's_Bader_charge_e": 1.72, "cell's_moment_μB": 0, "lowest_empty_level": {"over_the_film's_valence_edge_eV": 2.55, "share_on_the_guest": 0.55}, "film's_strain_energy_eV": 1.68, "atoms_within_3.6_Å_of_the_guest_xyz": "O 1.78 -1.47 0.45; O -2.25 0.18 -0.75; O -1.70 -1.12 1.31; O -0.89 2.24 -0.80; O 0.43 -1.42 2.59; Si -2.00 1.47 -1.75; H 1.66 1.08 2.34; Si -2.95 -0.97 0.23; O 2.20 -1.06 -1.99; Si 1.97 -1.33 2.11; Si 3.04 -1.35 -0.64; O -1.30 0.90 -3.08; Si -1.12 -1.89 2.68; C 2.54 0.42 2.35"}, "hops": [{"top_eV": 1.0, "neighbours_at_the_top_Å": "O 2.25, O 2.31, O 2.47, H 2.58, O 2.92, O 2.95", "next_site_eV": 0.76, "neighbours_there_Å": "O 2.34, O 2.40, O 2.46, O 2.47, O 2.53", "guest_moves_Å": 2.9, "film's_largest_move_Å": 0.9}, {"top_eV": 1.47, "neighbours_at_the_top_Å": "O 2.35, O 2.38, O 2.42, O 2.54, O 2.99", "next_site_eV": 0.91, "neighbours_there_Å": "O 2.38, O 2.38, O 2.40, O 2.42, O 2.65", "guest_moves_Å": 6.9, "film's_largest_move_Å": 0.6, "lesser_sites_passed": 6}, {"top_eV": 1.35, "neighbours_at_the_top_Å": "O 2.30, O 2.33, O 2.35, O 2.54", "next_site_eV": 1.11, "neighbours_there_Å": "O 2.45, O 2.47, O 2.55, O 2.56, O 2.69, O 2.81", "guest_moves_Å": 2.3, "film's_largest_move_Å": 0.7}, {"top_eV": 1.38, "neighbours_at_the_top_Å": "O 2.24, O 2.32, O 2.60, O 2.89", "next_site_eV": 1.29, "neighbours_there_Å": "O 2.19, O 2.37, O 2.38, O 2.64, O 2.97", "guest_moves_Å": 1.8, "film's_largest_move_Å": 0.6}], "film's_bonds_changed_at_the_end": "none", "lasting_change_in_the_film_eV": 0.0}}}, "run_times": ["further relaxations at one charge, in r²SCAN at the searches' cutoff, in our DFT code, 3 runs (129 atoms): 963 to 1,054 s each on 8 vCPUs (AMD EPYC).", "a stretch of the search for hops, in r²SCAN at the searches' cutoff, in our DFT code, 6 runs (129 atoms): 1,042 to 7,599 s each on 16 vCPUs (AMD EPYC, Intel Xeon).", "single points in r²SCAN, with the search for lower states, in our DFT code, 7 runs (128 to 129 atoms): 84 to 730 s each on 8 vCPUs (AMD EPYC, Intel Xeon).", "single points in r²SCAN, then r²SCAN+rVV10, then PBEsol, with the search for lower states, in our DFT code, 9 runs (129 atoms): 56 to 277 s each on 8 vCPUs (AMD EPYC, Intel Xeon).", "single points in HSE06, then DD-PBE0, with the search for lower states, in our DFT code, 6 runs (129 atoms): 19 to 29 s each on one H100.", "relaxations of the film with the guest taken out, in r²SCAN at the searches' cutoff, in our DFT code, 3 runs (128 atoms): 178 to 410 s each on 4 vCPUs (Intel Xeon).", "single points in HSE06, then DD-PBE0, with the search for lower states, in our DFT code, 3 runs (129 atoms): 150 to 186 s each on 16 vCPUs (Intel Xeon).", "bands that could complete a lower chain, in r²SCAN at the searches' cutoff, in our DFT code (129 atoms): 25 s on one H100."]}